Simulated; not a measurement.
{"formula": "DyWB4", "space_group": "Pbam", "property": "dielectric response", "method": {"name": "r²SCAN perturbation theory, at 0 K", "program": "our DFT code", "known_error": "In our tests against measurements, in r²SCAN, electronic permittivities over 5, in transition metals' compounds, were typically 16% too high (12 crystals), and static ones from 20 to 40 were 16% off (20, mostly measured at room temperature), but no tested crystal had 4f in the core without being an oxide."}, "notes": ["The indices and the reflectance, at normal incidence, hold well below the gap and above the vibrations, and the polarisability is by Clausius and Mossotti's relation. A single permittivity is a mean over directions, and the single index and the reflectance follow from the mean electronic permittivity. The principal indices are listed lowest first, and the birefringence is their spread.", "Tensors have x along a and y in the plane of a and b, and a Born tensor is that of the atom at its site's listed position, with a row for each direction of the field. An element's sites are numbered in the structure's order.", "The listed frequencies are harmonic, at Γ and transverse, with each degenerate set given once. Stability away from Γ wasn't calculated.", "The values leave out spin–orbit coupling.", "The remaining notes are on the crystal's structure and ground state.", "Dy is calculated as trivalent, with its 4f electrons held in the core, so their moment and levels are left out. Its PAW file is pslibrary's, regenerated with an added f projector that was set by agreement with VASP.", "In an intermetallic compound, boride, carbide or silicide of a transition metal, the gap in r²SCAN can be too wide as well as too narrow.", "The ground state's values with spin–orbit coupling are our DFT code's without it, plus the changes that VASP finds in r²SCAN, since our DFT code can't add it with our PAW files that hold 4f electrons in the core."], "caution": "Some of these results are doubtful; see the notes after them.", "values": {"static_permittivity": 35.6, "electronic_permittivity": 29.8, "ionic_permittivity": 5.81, "refractive_index": 5.46, "principal_refractive_indices": [5.221, 5.38, 5.771], "birefringence": 0.55, "reflectance_below_the_gap": 0.477, "electronic_polarisability_Å3_per_formula_unit": 13.7, "static_permittivity_tensor": [[40.8, 0, 0], [0, 32.7, 0], [0, 0, 33.4]], "electronic_permittivity_tensor": [[33.3, 0, 0], [0, 27.3, 0], [0, 0, 28.9]], "born_charges_e": [{"site": "Dy", "mean": 4.0, "tensor": [[4.99, -0.51, 0], [0.4, 3.8, 0], [0, 0, 3.21]]}, {"site": "W", "mean": -3.6, "tensor": [[-4.29, -1.46, 0], [-1.28, -3.68, 0], [0, 0, -2.84]]}, {"site": "B1", "mean": 0.08, "tensor": [[-0.01, 0.76, 0], [-0.13, -0.29, 0], [0, 0, 0.54]]}, {"site": "B2", "mean": -0.16, "tensor": [[-0.71, 0.13, 0], [0.76, -0.34, 0], [0, 0, 0.56]]}, {"site": "B3", "mean": 0.07, "tensor": [[0.19, -0.15, 0], [-0.57, -0.08, 0], [0, 0, 0.1]]}, {"site": "B4", "mean": -0.38, "tensor": [[-0.17, -0.19, 0], [-0.55, 0.59, 0], [0, 0, -1.57]]}], "infrared_active_frequencies_cm-1": [98, 136, 149, 154, 158, 176, 182, 366, 376, 420, 436, 444, 484, 484, 545, 561, 569, 603, 621, 622, 639, 693, 708, 775, 787, 839, 843], "permittivity_that_each_adds": [0.05, 0.48, 0.18, 1.26, 1.09, 1.77, 0.49, 0.01, 0.0, 0.01, 0.02, 0.13, 0.02, 0.01, 0.02, 0.18, 0.01, 0.0, 0.02, 0.01, 0.01, 0.01, 0.0, 0.02, 0.01, 0.0, 0.0], "other_optical_frequencies_cm-1": [102, 118, 118, 137, 138, 147, 147, 156, 184, 186, 186, 189, 253, 255, 380, 421, 460, 465, 485, 521, 535, 539, 543, 555, 572, 585, 590, 606, 619, 621, 623, 624, 648, 704, 775, 788, 811, 812, 839, 855, 874, 882], "highest_polar_longitudinal_frequency_cm-1": 843}, "structure": {"cell": {"a": 6.021, "b": 11.636, "c": 3.617}, "sites": [["Dy", "4g", 0.1273, 0.1494, 0], ["W", "4g", 0.1299, 0.416, 0], ["B", "4h", 0.0239, 0.6931, 0.5], ["B", "4h", 0.1137, 0.5473, 0.5], ["B", "4h", 0.1339, 0.9681, 0.5], ["B", "4h", 0.2136, 0.8138, 0.5]], "relaxed_in": "r²SCAN", "starting_structure": "a calculated one from the Materials Project"}, "ground_state": {"method": "r²SCAN", "program": "our DFT code", "energy_above_hull_meV_per_atom": 0, "magnetic_order_without_4f_moments": "none"}, "notes_on_the_results": {"notes": ["The k-mesh may be coarse for the vibrations. It wasn't refined further, since a small error in their forces would change the static permittivity by under 4%.", "The least direct gap is only 0.42 eV in r²SCAN, whose gaps are usually too narrow, so the electronic permittivity and the figures that grow with it may be too large. In our tests r²SCAN's ε∞ was 7% above measurement in GaAs, but 29% in Cu₂O, whose band edge has d states.", "Of the 5.81 that the ions add to the mean permittivity, 1.77 comes from the vibration at 176 cm⁻¹ (kinetic energy 54% Dy and 45% W), 1.26 from that at 154 cm⁻¹ (56% Dy and 43% W) and 1.09 from that at 158 cm⁻¹ (52% Dy and 47% W). The lowest vibration that adds 0.1 or more is at 136 cm⁻¹ (92% Dy), and adds 0.48. The polar vibrations' mean frequency, weighted by what each adds and taken over inverse squares, is 168 cm⁻¹.", "The lowest optical vibration's kinetic energy is 51% Dy and 45% W, and the highest one's 100% B.", "With so narrow a gap the electronic permittivity can be far off.", "The structure's symmetry forbids piezoelectricity."]}, "run_times": {"this_property": ["Our DFT code, r²SCAN DFPT Γ-point phonons, permittivity and Born charges with their ground state (24 atoms, 162 k-points, 400-point k-mesh for the field's response in a reduced basis): 23 min on 16 vCPUs (Intel Xeon).", "Our DFT code, r²SCAN DFPT permittivity and Born charges with their ground state (24 atoms, 616 k-points, 9,504-point k-mesh for the field's response in a reduced basis): 13 min on 32 vCPUs (AMD EPYC).", "Together these used 13 vCPU-hours."]}}